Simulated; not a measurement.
{"step": "AlH2(N(CH3)2)* → AlH(N(CH3)2)* + H*", "face": "θ-CuAl₂(101)", "about": "Part of a network of reactions for the thermal atomic layer deposition of CuAl2 on itself. The slab was cut from the crystal at rev-vdW-DF2's lattice (a = 6.044, c = 4.870 Å), and is 6.3 Å thick, with its lowest 42% of atoms held and Al and Cu outermost. In rev-vdW-DF2 its surface energy is 20% above that of the lowest face that was tried, (001), at chemical potentials midway between those of the film's equilibria with its two neighbouring solids. In rev-vdW-DF2's tests of this slab with Cl, CO and an adatom, a finer k-mesh than the energies' moved an energy of adsorption by up to 0.03 eV (2.5%), a wider cell (where the site was the same) by 0.01 eV (1.1%), and more held layers by 0.11 eV (10.4%), where the percentages are of those energies' mean size. By rev-vdW-DF2's static energies this ending would take up more Al even at the film's Al-poor limit, so a lone fragment here binds to a face that would probably be partly covered. The film is taken to be this form of the crystal, though it may grow in another, or be amorphous.", "method": "Plane-wave PAW DFT in our DFT code. rev-vdW-DF2 made the structures and vibrations, from starts that learned potentials proposed, and r²SCAN+rVV10, optB88-vdW and RPBE are single points on those structures. optB88-vdW is close kin to rev-vdW-DF2, so their agreement shows little, and RPBE has no dispersion, so it binds large fragments too weakly. A star marks what is adsorbed. Each fragment is alone in its cell on a clean face, where a film that grows is crowded and rough. Energies are electronic, with no zero-point energy unless they say so. The slab is Al48Cu24, with its lowest 30 atoms held, in a cell of 1.41 nm² by 22.5 Å, with a dipole correction. Its k-mesh is 2×2 shifted for structures and 3×3 shifted for energies, which are extrapolated from a Gaussian smearing of 0.2 eV. Each energy had a search for lower electronic states. rev-vdW-DF2's also tested for a magnet, and the other methods have spin only where it found one. Wavenumbers are with the slab held still, so by the reduced mass the stretch of a bond to one of its atoms is too low, by up to about half where that atom is much the lighter. Reactants and products are each at their lowest found, and apart, from runs that aren't among those timed here. Free molecules and solids were relaxed in rev-vdW-DF2 too, in cells and meshes of their own, and each method has one cutoff for them and the slab. Atoms count as bonded within 1.22 times the sum of their covalent radii plus 0.1 Å, and hollows of different stacking aren't told apart.", "search": "The learned potential PET-MAD began 18 scans and 40 guesses with the bonds half made, and refined the lowest, which it also tried at 24 other places. Another learned potential climbed from 32 copies of the lowest tops. DFT tried 3 of the lowest paths, and a lower one may exist. Moves between sites and conformers are taken to be faster than the step. One calculator jumped between all these structures, which is the likely cause of any warning on its trajectory's energy.", "known_errors": ["Against 15 barriers of small molecules on Ru, Rh, Ir and NiAl, derived from measurements (three are those of functionals that match molecular beams, one of them RPBE), the mean absolute error was 0.41 eV (46% of the mean size) in rev-vdW-DF2, 0.50 (55%) in r²SCAN+rVV10, 0.35 (39%) in optB88-vdW and 0.16 (18%) in RPBE. On average rev-vdW-DF2 put the 7 from the gas 0.56 eV (77%) too low, the 5 splittings on the surface 0.29 eV (31%) too low and the 3 recombinations 0.28 eV (22%) too high. In rev-vdW-DF2, 29 differences between them of over 0.2 eV (0.87 on average) were 58% off, and 86% had the right sign. So rev-vdW-DF2 missed our pass mark (0.2 eV and 25%, with differences under 50% off and 85% right in sign). RPBE met it. Trends between faces are barely tested. No measured case had a halogen, a precursor or a large ligand, or was on Mo or a silicide.", "In all 26 whole reactions that were checked against tabulated enthalpies (of metal halides, carbonyls and RuO₄), all four methods put the way from the gaseous precursor to the film too far uphill, by a mean 1.6 to 1.9 eV a molecule (47% to 57% of the mean size). Their spread doesn't show this error, and how it's shared among the steps is unknown.", "A random 162 steps were searched again on PET-MAD alone, about three times as hard and from another seed. In rev-vdW-DF2 its top was over 0.1 eV lower (about 14% of a typical barrier) in 24, and that much higher in 11. Only 10 of the lower ones were converged saddles that lead to the products, and those were at most 0.5 eV lower.", "As a test of the program alone, VASP made r²SCAN+rVV10 single points on the same structures for 1099 steps of smaller fragments without spin. Its barriers differed from our DFT code's by a mean 0.004 eV (0.6% of their mean size), and by at most 0.03."], "outcome": "The top is a saddle that was converged on DFT's forces, with a negative curvature along its mode. DFT relaxations from its two sides gave the structures before and after it. Those could stop at 0.05 eV/Å, so either may be a shelf and no true minimum.", "top_above_the_reactants_eV": {"rev-vdW-DF2": 0.37, "r²SCAN+rVV10": 0.28, "optB88-vdW": 0.44, "RPBE": 0.36, "range": "0.16 eV, 44% of their mean size (0.16 eV without RPBE)"}, "top_above_the_free_molecule_eV": {"rev-vdW-DF2": -1.62, "r²SCAN+rVV10": -2.1, "optB88-vdW": -1.56, "RPBE": -0.69, "range": "1.41 eV, 94% of their mean size (0.54 eV without RPBE)", "signs": "agree"}, "reaction_energy_eV": {"rev-vdW-DF2": 0.01, "r²SCAN+rVV10": -0.07, "optB88-vdW": 0.08, "RPBE": -0.06, "range": "0.15 eV, of values near zero (0.15 eV without RPBE)", "signs": "differ"}, "rates": {"about": "By transition-state theory, at kT/h over the highest in free energy of the top and the two sides, with no tunnelling, diffusion or count of equivalent paths. Where two fragments meet, a constant is per site, and is to be multiplied by both coverages. The adsorbate's atoms vibrate harmonically on a rigid slab, with imaginary modes and those under 50 cm⁻¹ raised to that, which understates the entropy of what is loosely bound.", "°C": [200, 300, 400], "forward": {"rev-vdW-DF2_zero_point_change_to_the_top_eV": -0.06, "rev-vdW-DF2_prefactor_over_the_top_at_300_°C_per_s": "1.2e+13", "log10_rate_constant_per_s": {"rev-vdW-DF2": [9.7, 10.3, 10.8], "r²SCAN+rVV10": [10.7, 11.2, 11.5], "optB88-vdW": [9.0, 9.8, 10.3], "RPBE": [9.9, 10.5, 10.9], "range": [1.7, 1.4, 1.2], "range_without_RPBE": [1.7, 1.4, 1.2]}}, "backward": {"rev-vdW-DF2_zero_point_change_to_the_top_eV": -0.04, "rev-vdW-DF2_prefactor_over_the_top_at_300_°C_per_s": "1.1e+13", "log10_rate_constant_per_s": {"rev-vdW-DF2": [9.5, 10.2, 10.7], "r²SCAN+rVV10": [9.7, 10.4, 10.8], "optB88-vdW": [9.6, 10.3, 10.7], "RPBE": [9.0, 9.8, 10.3], "range": [0.7, 0.6, 0.5], "range_without_RPBE": [0.2, 0.2, 0.1]}}, "from_the_gas": {"about": "Of an ideal gas that is trapped at every collision, and then either leaves or takes this step, on 15 sites a nm².", "collisions_per_site_and_s_at_10_Pa": [9400.0, 8600.0, 7900.0], "log10_chance_per_collision": {"rev-vdW-DF2": [0.0, 0.0, 0.0], "r²SCAN+rVV10": [0.0, 0.0, 0.0], "optB88-vdW": [0.0, 0.0, 0.0], "RPBE": [0.0, 0.0, -0.1], "range": [0.0, 0.0, 0.1], "range_without_RPBE": [0.0, 0.0, 0.0]}}}, "in_rev-vdW-DF2": {"apart": {"AlH2(N(CH3)2)*": "Al to 2 Al and 1 Cu; N to 1 Al; H to 1 Al", "AlH(N(CH3)2)*": "Al to 1 Al and 1 Cu; N to 1 Al", "H*": "H to 1 Al and 1 Cu"}, "along_the_path": {"before": {"eV_against_the_top_on_the_structures_mesh": -0.04, "parting_Al1–H11_Å": 1.79, "bonded": "Al to 2 Al and 1 Cu; N to 1 Al; H to 1 Cu"}, "top": {"eV_against_the_top_on_the_structures_mesh": 0.0, "parting_Al1–H11_Å": 1.96, "bonded": "Al to 2 Al and 1 Cu; N to 1 Al; H to 1 Cu"}, "after": {"eV_against_the_top_on_the_structures_mesh": -0.01, "parting_Al1–H11_Å": 2.33, "bonded": "Al to 2 Al and 1 Cu; N to 1 Al; H to 1 Al and 1 Cu"}}, "at_the_top": {"bonds_to_the_slab_Å": {"Al1–Cu(s)": [2.41], "Al1–Al(s)": [2.72, 2.89], "N6–Al(s)": [1.99], "H11–Cu(s)": [1.65]}, "own_bonds_Å": {"Al1–N6": 1.97, "C2–N6": 1.48, "N6–C7": 1.49, "Al1–H11": 1.96, "Al1–H12": 1.59}, "bader_charge_e": -0.48, "bader_charges_e": {"Al1": 1.65, "C2": 0.27, "N6": -1.52, "C7": 0.28}, "work_function_eV": {"clean": 4.6, "with_it": 4.13}, "d_band_centre_of_the_bonded_atoms_when_clean_eV": -3.3, "largest_move_of_a_slab_atom_Å": 0.14, "wavenumbers_cm-1": "232i 67 90 108 172 190 232 240 245 270 299 398 430 493 586 699 872 1014 1075 1088 1142 1206 1325 1386 1411 1425 1437 1441 1455 1848 2898 2907 2964 2971 2976 2992", "structure_Å": "Al1 0.00 0.00 1.61; C2 1.95 -1.96 2.38; H3 2.30 -3.01 2.40; H4 1.99 -1.56 3.41; H5 2.65 -1.38 1.75; N6 0.57 -1.87 1.85; C7 -0.35 -2.63 2.74; H8 -1.38 -2.56 2.36; H9 -0.32 -2.21 3.76; H10 -0.06 -3.69 2.78; H11 -1.89 0.16 1.13; H12 0.04 0.77 3.00; Al(s) 0.74 1.14 -0.74; Cu(s) -1.38 -0.43 -0.32; Al(s) 0.28 -2.34 -0.06"}}, "notes": ["No barrier was sought between the gas and its adsorbed state."], "run_times": ["a search for a fragment's poses with the learned potential PET-MAD (84 atoms): 393 s on 16 vCPUs (Intel Xeon).", "a search for a step's saddles with the learned potential PET-MAD (84 atoms): 1,047 s on 16 vCPUs (AMD EPYC).", "rev-vdW-DF2 search for a saddle and its ends in our DFT code, with the learned potential PET-MAD choosing the steps, 2 runs (84 atoms): 444 to 725 s each on 16 vCPUs (AMD EPYC, Intel Xeon).", "rev-vdW-DF2 relaxation of a slab in our DFT code (72 atoms): 53 s on 16 vCPUs (Intel Xeon).", "rev-vdW-DF2 single point on a slab in our DFT code, with a search for lower electronic states, 3 runs (72 to 84 atoms): 18 to 298 s each on 16 vCPUs (AMD EPYC, Intel Xeon).", "r²SCAN+rVV10 single point on a slab in our DFT code, with a search for lower electronic states, 2 runs (72 to 84 atoms): 152 to 221 s each on 16 vCPUs (Intel Xeon).", "optB88-vdW single point on a slab in our DFT code, with a search for lower electronic states, 2 runs (72 to 84 atoms): 28 to 52 s each on 16 vCPUs (AMD EPYC, Intel Xeon).", "RPBE single point on a slab in our DFT code, with a search for lower electronic states, 2 runs (72 to 84 atoms): 21 to 218 s each on 16 vCPUs (AMD EPYC, Intel Xeon).", "searches for saddles and their ends with a learned potential, and not DFT (84 atoms): 26 s on one shared H100.", "rev-vdW-DF2 force constants of an adsorbate by finite differences in our DFT code, 2 runs (84 atoms): 445 to 1,467 s each on 16 vCPUs (AMD EPYC, Intel Xeon)."]}